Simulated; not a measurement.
{"formula": "BaMnZnP", "space_group": "P4/nmm", "property": "optical response and colour of a metal", "method": {"name": "r²SCAN+rVV10", "program": "dft", "known_error": "In our tests on 21 metals, its reflectance near 633 nm missed the measured one by 4 percentage points in the median, but by 19 to 28 in copper, TiN and AuAl₂, and in an earlier test by 38 in VN."}, "notes": ["The spectrum is that of independent particles, without local fields or spin–orbit coupling. The free electrons' damping isn't calculated, but taken as 0.1 eV. The transitions between bands are smeared by 0.1 eV, and their lifetimes, which would smooth peaks and dips, are left out.", "A reflectance is a flat surface's at normal incidence, and the colour is that of its mirror reflection in daylight. They and ε are means over polarisations. The film is free-standing and has that mean ε, and the sunlight is AM1.5G. The sphere is far smaller than the wavelength, and a value for a range is a mean over photon energy.", "These are the figures of the magnetic order that is given, and can change much with that order. The plasma energy and colour can be far off if the moments are false.", "The lowest plasmon is taken as the first energy at which ε₁ rises through zero with an ε₂ under 2, or under 5 if that zero is sharp. The strongest peak of energy loss can lie far higher. Over 8 eV ε₁ often grazes zero, so the plasmon can be many eV wide, and another zero could have counted. Its energy hasn't been tested against measurement.", "The remaining notes are on the crystal's structure and ground state.", "r²SCAN+rVV10 can give a metal moments that are too large, or that the real one lacks, and can choose the wrong order."], "values": {"unscreened_plasma_energy_of_free_electrons_eV": 2.51, "least_unscreened_plasma_energy_over_polarisations_eV": 1.24, "polarisation_of_plasmon_and_onset": "across c", "lowest_plasmon_eV": 11.09, "interband_onset_eV": null, "reflectance_percent": {"450 nm": 41, "550 nm": 38, "633 nm": 41, "650 nm": 43}, "permittivity_at_633_nm": {"ε1": 0.49, "ε2": 8.3}, "interband_ε2": {"0.5 eV": 47, "0.75 eV": 32, "1 eV": 21, "1.25 eV": 15, "1.5 eV": 12, "2 eV": 8.1, "3 eV": 7.6, "5 eV": 7.2}, "colour_CIELAB": {"L*": 69, "a*": 2, "b*": -2, "C*": 2}, "sunlight_absorbed_by_an_opaque_piece_percent": 51, "daylight_through_a_10_nm_film_percent": 46, "width_of_hyperbolic_range_eV": 0.0, "absorption_of_a_small_sphere_in_water_um2_per_um3": {"400 to 700 nm": 22, "700 to 1350 nm": 9.2}, "mean_interband_ε2_from_800_to_2500_nm": 23}, "structure": {"origin_choice": 2, "cell": {"a": 3.974, "c": 12.067}, "sites": [["Ba", "2c", 0.25, 0.25, 0.2574], ["Mn", "2a", 0.75, 0.25, 0], ["Zn", "2b", 0.75, 0.25, 0.5], ["P", "2c", 0.25, 0.25, 0.8841]], "relaxed_in": "r²SCAN+rVV10", "starting_structure": "a calculated one from the Alexandria database"}, "ground_state": {"method": "r²SCAN+rVV10", "program": "dft", "energy_above_hull_meV_per_atom": 129, "magnetic_order": "antiferromagnetic"}, "notes_on_the_results": {"notes": ["The free electrons' plasma energy is 2.51 eV (2.9 across c and 1.2 along c). The plasmon is given for light polarised across c, where the crystal conducts best. That polarisation's ε₁ first rises through zero at 3.01 eV, but with an ε₂ of 6.8 that is too damped to count as a plasmon. The lowest zero that is sharp, or has little loss, is the plasmon at 11.09 eV.", "Up to 8 eV, the mean ε₂ of the transitions between bands has a local peak of 7.2 at 5.0 eV. For light polarised across c, the ε₂ of the transitions between bands is already over 1 at 0.3 eV, the lowest energy that is looked at, so no onset is given. A clear window, in which it stays under 1 just above the plasmon, is looked for only where the plasmon lies under 5 eV.", "At 633 nm, by axis, ε is −2.6 + 9.4i across c and 6.8 + 5.9i along c. Depending on the polarisation, it reflects 48% across c and 28% along c, a contrast of 20 points.", "Between 0.5 and 5 eV, a small sphere of it in water absorbs with its most prominent peak at 3.96 eV, where its cross-section for each volume is 55 μm² per μm³ and ε is −0.39 + 4.3i for the polarisation that absorbs most. The sphere's plasmon needs ε₁ near −3.5 and a small ε₂.", "From 1.22 eV to 3.00 eV, ε₁ is negative for one polarisation and positive for another, and that is the widest of several such stretches. But to count as hyperbolic it has to be larger in size than ε₂ in both, and no such range is 0.05 eV wide. Within that stretch it comes nearest at 1.48 eV, where ε is −7.9 + 16i across c and 4.0 + 5.1i along c."]}, "run_times": {"this_property": ["r²SCAN+rVV10 single point with independent-particle optics (8 atoms, 486 k-points, 117 bands, k·p interpolation between the k-points, spin-polarised): 81 s on 16 vCPUs (AMD EPYC)."]}}